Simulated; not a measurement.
{"formula": "Ho2OSeF2", "space_group": "P6_3/m", "property": "effective masses", "method": {"name": "r²SCAN without spin–orbit coupling or phonons, as the bare bands' conductivity masses, averaged over each edge's carriers at 300 K", "program": "Our DFT code and BoltzTraP2 26.3.1"}, "notes": ["A carrier's mass is the harmonic mean over directions.", "The distance to the next band is the least at one k-point, among the states within 0.1 eV of the edge.", "Real 4f levels, which are left out, can lie within the gap, and then take the place of a band edge.", "Coordinates of k are in the reciprocal axes of the conventional cell.", "The remaining notes are on the crystal's structure and ground state.", "Ho is calculated as trivalent, with its 4f electrons held in the core, so their moment and levels are left out. Its PAW file is pslibrary's, regenerated with an added f projector that was set by agreement with VASP.", "The gap in r²SCAN is usually too narrow, but the 4f levels that are left out, above all Pr's and Tb's, can really lie inside a wide gap, and make the real one narrower still."], "caution": "Some of these results are doubtful; see the notes after them.", "values": {"electron_mass_mₑ": 3.3, "electron_masses_by_direction_mₑ": {"in the ab plane": 6.4, "along c": 1.7}, "electron_density_of_states_mass_mₑ": 5.0, "effective_density_of_conduction_states_at_300_K_per_cm3": 2.8e+20, "conduction_bottom_at": "Γ", "distance_to_the_next_conduction_band_eV": 0.0, "hole_mass_mₑ": 1.1, "hole_masses_by_direction_mₑ": {"in the ab plane": 19, "along c": 0.37}, "hole_density_of_states_mass_mₑ": 4.9, "effective_density_of_valence_states_at_300_K_per_cm3": 2.8e+20, "valence_top_at": "near k = (0.33, 0.03, 0)", "distance_to_the_next_valence_band_eV": 0.0}, "structure": {"cell": {"a": 13.227, "c": 3.692}, "sites": [["Ho", "6h", 0.0553, 0.2886, 0.25], ["Ho", "6h", 0.1165, 0.6028, 0.25], ["O", "6h", 0.4265, 0.0143, 0.25], ["Se", "6h", 0.4872, 0.2809, 0.25], ["F", "6h", 0.0662, 0.752, 0.25], ["F", "6h", 0.207, 0.1057, 0.25]], "relaxed_in": "r²SCAN", "starting_structure": "a calculated one from the Materials Project"}, "ground_state": {"method": "r²SCAN", "program": "our DFT code", "energy_above_hull_meV_per_atom": 0, "magnetic_order_without_4f_moments": "none"}, "notes_on_the_results": {"notes": ["The valence band comes within 0.02 eV of its top at Γ too.", "A check of the slopes at some points suggests that the interpolation makes the holes about 9% too heavy."], "on_the_method": {"known_error": "We have no test on bands as narrow as its electrons', whose masses depend strongly on the functional, and whose real carriers often hop as small polarons."}}, "run_times": {"this_property": ["Our DFT code, r²SCAN single point with band energies, 6 runs (36 atoms, 24 k-points): from 16 s (bands at 24 k-points) to 2.0 min (bands at 320 k-points) on 16 vCPUs (AMD EPYC), summing to 7.1 min.", "Our DFT code, r²SCAN single point with band energies (36 atoms, 24 k-points, bands at 1 k-point): 35 s on 4 vCPUs (AMD EPYC).", "BoltzTraP2, band interpolation and Boltzmann transport (36 atoms, 10 bands, 545 irreducible k-points): 19 s on 4 vCPUs (AMD EPYC).", "Together these used 2.0 vCPU-hours."]}}